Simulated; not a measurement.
{"formula": "Ba3Sc2F12", "space_group": "P4/mbm", "property": "elastic stiffness", "method": {"name": "r²SCAN, from the stresses under strains of about 1% with the atoms relaxed, at 0 K", "program": "dft", "known_error": "In our tests of r²SCAN on semiconductors and insulators without moments, the bulk modulus was typically 6% from the measured one (167 crystals), and the shear modulus 4%, mostly too high (57)."}, "notes": ["The constants are the independent ones, in Voigt's notation, with x along a and y in the plane of a and b.", "The first three moduli are a polycrystal's, as Hill's means of Reuss's and Voigt's bounds, and they give the sound speeds and the Debye temperature. The hydrostatic bulk modulus is a single crystal's, in the limit of zero pressure. The minimum conductivity is Cahill's estimate of what vibrations alone would carry in the same solid fully disordered, at high temperature, and isn't the crystal's.", "An elastically stable crystal can still have unstable vibrations.", "The remaining notes are on the crystal's structure and ground state.", "The gap of a halide in r²SCAN is typically 25 to 35% too narrow, by our tests."], "structure": {"cell": {"a": 9.49, "c": 5.575}, "sites": [["Ba", "2a", 0, 0, 0], ["Ba", "4h", 0.1792, 0.6792, 0.5], ["Sc", "4g", 0.3681, 0.8681, 0], ["F", "4f", 0, 0.5, 0.2177], ["F", "4g", 0.2124, 0.7124, 0], ["F", "16l", 0.0567, 0.2298, 0.2527]], "relaxed_in": "r²SCAN", "starting_structure": "a calculated one from the Materials Cloud three-dimensional crystals database, as copied in the data set Massive Atomic Diversity"}, "values": {"bulk_modulus_GPa": 67.4, "shear_modulus_GPa": 29.5, "young_modulus_GPa": 77.3, "poisson_ratio": 0.31, "elastically_stable": true, "elastic_constants_GPa": {"C11": 114, "C12": 39.1, "C13": 44.8, "C33": 122, "C44": 26.0, "C66": 24.4}, "density_g_per_cm3": 4.83, "hydrostatic_bulk_modulus_GPa": 67.3, "bulk_modulus_bounds_GPa": [67.3, 67.5], "shear_modulus_bounds_GPa": [29.0, 30.0], "universal_anisotropy_index": 0.18, "bulk_over_shear_modulus": 2.28, "young_moduli_along_x_y_z_GPa": [92.3, 92.3, 95.7], "linear_compressibilities_along_x_y_z_per_TPa": [5.26, 5.26, 4.33], "longitudinal_sound_speed_km_per_s": 4.7, "transverse_sound_speed_km_per_s": 2.47, "mean_sound_speed_km_per_s": 2.77, "debye_temperature_K": 336, "minimum_lattice_thermal_conductivity_W_per_m_K": 0.89}, "ground_state": {"method": "r²SCAN", "program": "dft", "energy_above_hull_meV_per_atom": 0, "magnetic_order": "none"}, "run_times": {"this_property": ["r²SCAN relaxation in a fixed cell for the elastic constants, 5 runs (34 atoms, 54 k-points): from 11 s (1 step) to 32 s (5 steps) on 16 vCPUs (AMD EPYC), summing to 2.2 min."]}}